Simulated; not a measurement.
{"material": "PdPb₂ on Ge(001)", "family": "metallic compounds on silicon and germanium", "design": {"semiconductor": "Ge", "face": "(001)", "contact": "PdPb2"}, "name": "PdPb₂ on Ge(001)", "semiconductor": "Ge", "semiconductor_face": "(001)", "contact": "PdPb2", "contact_structure": "relaxed from COD 1524520", "contact_space_group": "I4/mcm", "spin": "none, so any magnetic order is left out", "terminating_element": null, "segregated_element": null, "method": "Periodic cells of alternating semiconductor and contact, each with two interfaces and its own orientation of the contact, which takes the strain. The learned potential PET-MAD chose each cell's endings and arrangement. Our DFT code then relaxed all but the semiconductor's middle in r²SCAN (PAW, 480 eV). A barrier joins r²SCAN's Fermi level to the bulk's HSE06 band edges through the electrostatic potential in that middle, with spin–orbit coupling in the valence edge. It and the interface energy are means of the cell's two interfaces. The interface energy is against the bulk semiconductor and the strained contact, whose strain energy is the learned potential's, at the chemical potentials given, which are in the middle of any range that is left free, and against the pure element for any added atoms. That with no reservoir has each cell at the potentials that favour it least, of those that the two crystals allow. A relaxation has settled once its forces are under 0.12 eV/Å and the next step promises under 0.03 eV, or once they are under 0.35 eV/Å and two steps have gained under 0.03 eV.", "check_against_measurements": {"summary": "This method failed its comparison with measurements on such contacts. Against published barriers of 12 compound contacts on Si and Ge, half of them sputtered nitrides and most with one reading, it was 0.30 eV off (root mean square). The difference between two contacts was 0.36 eV off, which is worse than the 0.26 eV of predicting none, and had the right sign in only 7 of 18 pairs that differ by 0.2 eV or more. Three of the nitrides, including the worst miss, had an amorphous layer at the interface, which the calculation lacks, but it fails without them too. SiGe and interface energies are unchecked. So these values are this method's, and aren't known to be a real contact's.", "properties": {}}, "known_limit": "In the comparison with measurements, six of the seven contacts on Ge whose electron barriers were calculated under 0.35 eV measure 0.49 to 0.60 eV. So a low calculated electron barrier on Ge, or a high one for holes, is probably not a real contact's.", "notes": ["every interface is clean and at 0 K; the search lets the outer 3 to 4 Å of each crystal mix, which for a reactive metal can take up most or all of the contact, as that may be only 11 Å thick", "the search is short and can miss the lowest arrangement, and the barriers have no image lowering or band bending", "the k-mesh is shifted to leave out the zone's centre, so states at a band's very edge aren't sampled; a negative barrier means that the Fermi level lies in the band, and its size is rough", "VASP supplied the band edges' small steps from the k-mesh to the true extrema, and the spin–orbit shift"], "caution": "Some of these results are doubtful; see the notes after them.", "electron_barrier_eV": 0.66, "hole_barrier_eV": -0.01, "hse06_band_gap_eV": 0.65, "interface_energy_J_per_m2": 0.57, "interface_energy_with_no_reservoir_J_per_m2": 0.69, "values_are": "means over the cells", "cells_without_a_result": 0, "barrier_standard_error_eV": 0.08, "barrier_standard_error_is": "from the 0.14 eV by which such a contact's cells usually scatter", "chemical_potentials_against_the_elements_eV": {"Ge": 0.0, "Pd": -0.33, "Pb": -0.17}, "cells": [{"contact_face": "(101)", "contact_strains_percent": [5.0, -2.8], "area_angstrom2": 96.6, "formula": "Ge108Pb34Pd18", "electron_barrier_eV": 0.7, "hole_barrier_eV": -0.05, "interface_energy_J_per_m2": 0.58, "k_mesh": [6, 2, 1], "largest_force_eV_per_angstrom": 0.063, "relaxation_settled": true, "thickest_mixed_layer_angstrom": 0.0, "contact_atoms": 52, "contact_atoms_over_3.6_angstrom_from_the_semiconductors": 36, "structure_from_the_learned_potential": {"lattice_angstrom": [[4.013, 4.013, 0.0], [-12.04, 12.04, 0.0], [-5.14, 4.325, 39.244]], "species": ["Pb", "Pb", "Pb", "Pd", "Pd", "Pd", "Pb", "Pb", "Pb", "Pb", "Pb", "Pd", "Pb", "Pd", "Pd", "Pb", "Pb", "Ge", "Ge", "Ge", "Ge", "Ge", "Ge", "Ge", "Ge", "Ge", "Ge", "Ge", "Ge", "Ge", "Ge", "Ge", "Ge", "Ge", "Ge", "Ge", "Ge", "Ge", "Ge", "Ge", "Ge", "Ge", "Ge", "Ge", "Ge", "Ge", "Ge", "Ge", "Ge", "Ge", "Ge", "Ge", "Ge", "Ge", "Ge", "Ge", "Ge", "Ge", "Ge", "Ge", "Ge", "Ge", "Ge", "Ge", "Ge", "Ge", "Ge", "Ge", "Ge", "Ge", "Ge", "Ge", "Ge", "Ge", "Ge", "Ge", "Ge", "Ge", "Ge", "Ge", "Ge", "Ge", "Ge", "Ge", "Ge", "Ge", "Ge", "Ge", "Ge", "Ge", "Ge", "Ge", "Ge", "Ge", "Ge", "Ge", "Ge", "Ge", "Ge", "Ge", "Ge", "Ge", "Ge", "Ge", "Ge", "Ge", "Ge", "Ge", "Ge", "Ge", "Ge", "Ge", "Ge", "Ge", "Ge", "Ge", "Ge", "Ge", "Ge", "Ge", "Ge", "Ge", "Ge", "Ge", "Ge", "Pb", "Pb", "Pd", "Pd", "Pb", "Pd", "Pb", "Pb", "Pb", "Pb", "Pb", "Pd", "Pd", "Pd", "Pb", "Pb", "Pb", "Pb", "Pb", "Pb", "Pd", "Pd", "Pd", "Pb", "Pb", "Pb", "Pb", "Pb", "Pb", "Pd", "Pd", "Pd", "Pb", "Pb", "Pb"], "cartesian_positions_angstrom": [[0.176, 6.856, -16.094], [-10.324, 12.238, -15.678], [-4.993, 9.734, -15.604], [-7.388, 11.529, -15.768], [-1.009, 2.07, -15.673], [-1.988, 8.844, -15.601], [-8.945, 9.146, -15.291], [-3.329, 6.248, -15.303], [1.612, 3.449, -15.158], [-6.224, 7.121, -13.884], [-1.385, 4.157, -13.792], [1.026, 5.789, -13.566], [-0.169, 0.695, -13.101], [-3.684, 8.251, -13.137], [-4.67, 11.707, -12.916], [-0.842, 7.97, -12.98], [-7.51, 11.932, -13.032], [-8.065, 14.258, -11.555], [-3.986, 6.317, -11.554], [-8.158, 9.663, -11.529], [-4.08, 9.901, -11.363], [0.181, 5.285, -11.292], [0.042, 2.674, -11.136], [-1.962, 5.976, -10.088], [-6.086, 14.081, -10.058], [-5.994, 6.093, -10.018], [-6.149, 9.921, -10.01], [-9.937, 14.127, -9.938], [-1.949, 2.017, -9.828], [-1.951, 8.03, -8.642], [-6.076, 12.02, -8.637], [-10.01, 12.052, -8.576], [-2.081, 4.067, -8.502], [-6.048, 8.006, -8.492], [2.116, 4.023, -8.426], [-3.978, 8.027, -7.163], [-4.076, 12.019, -7.138], [-8.02, 12.028, -7.132], [0.002, 4.034, -7.124], [-0.043, 8.05, -7.082], [-11.951, 12.051, -7.047], [-8.036, 10.019, -5.698], [-8.013, 14.027, -5.678], [-4.014, 6.05, -5.683], [-4.015, 10.021, -5.698], [0.008, 2.037, -5.672], [-0.003, 6.028, -5.68], [-2.007, 10.033, -4.257], [-6.02, 10.033, -4.257], [2.007, 6.02, -4.257], [-2.007, 6.02, -4.257], [-6.02, 14.047, -4.257], [2.007, 2.007, -4.257], [-6.02, 8.027, -2.838], [-6.02, 12.04, -2.838], [-2.007, 4.013, -2.838], [-2.007, 8.027, -2.838], [-10.033, 12.04, -2.838], [2.007, 4.013, -2.838], [0.0, 8.027, -1.419], [-4.013, 8.027, -1.419], [4.013, 4.013, -1.419], [0.0, 4.013, -1.419], [-4.013, 12.04, -1.419], [-8.027, 12.04, -1.419], [-4.013, 6.02, 0.0], [-4.013, 10.033, 0.0], [0.0, 2.007, 0.0], [0.0, 6.02, 0.0], [-8.027, 10.033, 0.0], [-8.027, 14.047, 0.0], [2.007, 6.02, 1.419], [-2.007, 6.02, 1.419], [-6.02, 14.047, 1.419], [2.007, 2.007, 1.419], [-2.007, 10.033, 1.419], [-6.02, 10.033, 1.419], [-2.007, 4.013, 2.838], [-2.007, 8.027, 2.838], [-10.033, 12.04, 2.838], [2.007, 4.013, 2.838], [-6.02, 8.027, 2.838], [-6.02, 12.04, 2.838], [4.013, 4.013, 4.257], [0.0, 4.013, 4.257], [-4.013, 12.04, 4.257], [-8.027, 12.04, 4.257], [0.0, 8.027, 4.257], [-4.013, 8.027, 4.257], [0.008, 2.016, 5.698], [0.012, 6.01, 5.689], [-8.051, 10.026, 5.676], [-8.043, 14.052, 5.674], [-4.008, 6.021, 5.679], [-4.018, 10.031, 5.681], [-6.043, 10.0, 7.086], [-10.066, 10.052, 7.1], [-2.003, 10.026, 7.099], [-2.001, 5.989, 7.107], [-1.998, 2.02, 7.132], [2.019, 2.024, 7.136], [-6.119, 12.025, 8.464], [-1.963, 8.004, 8.5], [-6.026, 8.006, 8.544], [-10.042, 12.048, 8.559], [2.073, 4.037, 8.573], [-2.043, 4.015, 8.59], [-4.13, 12.031, 9.842], [0.027, 4.036, 9.919], [-3.939, 7.976, 9.92], [-8.053, 12.025, 10.002], [-11.98, 12.059, 10.07], [-0.058, 8.026, 10.066], [-4.072, 10.024, 11.245], [-8.125, 9.947, 11.362], [0.132, 2.121, 11.437], [-0.03, 5.95, 11.44], [-7.959, 14.008, 11.487], [-4.056, 6.068, 11.506], [-6.061, 9.365, 12.555], [-6.199, 6.757, 12.706], [-1.944, 2.138, 12.78], [2.139, 2.377, 12.958], [-2.038, 5.716, 12.978], [-5.982, 13.825, 12.983], [-1.169, 8.072, 14.407], [-10.553, 12.14, 14.451], [2.654, 4.356, 14.344], [-2.344, 3.779, 14.558], [-5.856, 11.335, 14.534], [-3.028, 10.256, 14.978], [-4.634, 7.873, 15.206], [0.193, 4.899, 15.318], [-7.626, 8.577, 16.586], [-2.694, 5.78, 16.733], [2.934, 2.88, 16.7], [-0.016, 7.194, 17.026], [-5.0, 9.946, 17.101], [-10.656, 12.534, 17.19], [-1.026, 2.281, 17.017], [-7.743, 11.823, 17.107], [-2.182, 9.185, 17.514], [-4.903, 7.685, 18.895], [0.387, 4.896, 18.814], [-6.249, 14.239, 18.729], [-1.874, 6.885, 19.329], [3.386, 4.28, 19.23], [-7.158, 9.77, 19.196], [-3.342, 4.366, 19.698], [1.963, 1.754, 19.715], [-4.623, 11.222, 19.601], [-2.517, 9.141, 21.064], [-1.066, 2.554, 20.946], [-7.81, 11.975, 20.972], [-3.985, 6.571, 21.479], [1.525, 4.034, 21.436], [-5.26, 13.472, 21.343], [-0.914, 6.124, 21.947], [-7.529, 15.465, 21.854], [-6.252, 8.663, 21.778]]}, "structure_relaxed_in_r2scan": {"lattice_angstrom": [[4.013, 4.013, 0.0], [-12.04, 12.04, 0.0], [-5.248, 4.207, 39.177]], "species": ["Pb", "Pb", "Pb", "Pd", "Pd", "Pd", "Pb", "Pb", "Pb", "Pb", "Pb", "Pd", "Pb", "Pd", "Pd", "Pb", "Pb", "Ge", "Ge", "Ge", "Ge", "Ge", "Ge", "Ge", "Ge", "Ge", "Ge", "Ge", "Ge", "Ge", "Ge", "Ge", "Ge", "Ge", "Ge", "Ge", "Ge", "Ge", "Ge", "Ge", "Ge", "Ge", "Ge", "Ge", "Ge", "Ge", "Ge", "Ge", "Ge", "Ge", "Ge", "Ge", "Ge", "Ge", "Ge", "Ge", "Ge", "Ge", "Ge", "Ge", "Ge", "Ge", "Ge", "Ge", "Ge", "Ge", "Ge", "Ge", "Ge", "Ge", "Ge", "Ge", "Ge", "Ge", "Ge", "Ge", "Ge", "Ge", "Ge", "Ge", "Ge", "Ge", "Ge", "Ge", "Ge", "Ge", "Ge", "Ge", "Ge", "Ge", "Ge", "Ge", "Ge", "Ge", "Ge", "Ge", "Ge", "Ge", "Ge", "Ge", "Ge", "Ge", "Ge", "Ge", "Ge", "Ge", "Ge", "Ge", "Ge", "Ge", "Ge", "Ge", "Ge", "Ge", "Ge", "Ge", "Ge", "Ge", "Ge", "Ge", "Ge", "Ge", "Ge", "Ge", "Ge", "Pb", "Pb", "Pd", "Pd", "Pb", "Pd", "Pb", "Pb", "Pb", "Pb", "Pb", "Pd", "Pd", "Pd", "Pb", "Pb", "Pb", "Pb", "Pb", "Pb", "Pd", "Pd", "Pd", "Pb", "Pb", "Pb", "Pb", "Pb", "Pb", "Pd", "Pd", "Pd", "Pb", "Pb", "Pb"], "cartesian_positions_angstrom": [[0.174, 6.94, -16.113], [-10.17, 12.316, -15.675], [-4.881, 9.699, -15.666], [-7.203, 11.524, -15.645], [-0.996, 2.053, -15.61], [-2.002, 8.854, -15.53], [-8.823, 9.169, -15.27], [-3.289, 6.234, -15.236], [1.665, 3.508, -15.145], [-6.171, 7.198, -13.869], [-1.433, 4.099, -13.756], [0.871, 5.804, -13.556], [0.011, 0.693, -13.09], [-3.68, 8.256, -13.067], [-4.646, 11.706, -12.944], [-0.878, 8.007, -12.909], [-7.518, 11.941, -12.954], [-8.088, 14.259, -11.499], [-3.99, 6.345, -11.488], [-8.155, 9.637, -11.479], [-4.07, 9.938, -11.329], [0.134, 5.259, -11.236], [0.004, 2.675, -11.099], [-1.978, 5.961, -10.036], [-6.091, 14.062, -10.025], [-5.998, 6.086, -9.976], [-6.14, 9.924, -9.984], [-9.976, 14.11, -9.903], [-1.972, 1.992, -9.818], [-1.964, 8.024, -8.612], [-6.094, 12.013, -8.612], [-10.026, 12.034, -8.554], [-2.102, 4.039, -8.481], [-6.055, 8.008, -8.464], [2.096, 4.011, -8.406], [-3.988, 8.023, -7.145], [-4.085, 12.022, -7.124], [-8.035, 12.025, -7.114], [-0.013, 4.021, -7.118], [-0.054, 8.04, -7.058], [-11.966, 12.044, -7.034], [-8.039, 10.018, -5.69], [-8.017, 14.023, -5.67], [-4.017, 6.044, -5.674], [-4.017, 10.022, -5.694], [0.005, 2.029, -5.667], [-0.006, 6.017, -5.674], [-2.007, 10.033, -4.257], [-6.02, 10.033, -4.257], [2.007, 6.02, -4.257], [-2.007, 6.02, -4.257], [-6.02, 14.047, -4.257], [2.007, 2.007, -4.257], [-6.02, 8.027, -2.838], [-6.02, 12.04, -2.838], [-2.007, 4.013, -2.838], [-2.007, 8.027, -2.838], [-10.033, 12.04, -2.838], [2.007, 4.013, -2.838], [0.0, 8.027, -1.419], [-4.013, 8.027, -1.419], [4.013, 4.013, -1.419], [0.0, 4.013, -1.419], [-4.013, 12.04, -1.419], [-8.027, 12.04, -1.419], [-4.013, 6.02, 0.0], [-4.013, 10.033, 0.0], [0.0, 2.007, 0.0], [0.0, 6.02, 0.0], [-8.027, 10.033, 0.0], [-8.027, 14.047, 0.0], [2.007, 6.02, 1.419], [-2.007, 6.02, 1.419], [-6.02, 14.047, 1.419], [2.007, 2.007, 1.419], [-2.007, 10.033, 1.419], [-6.02, 10.033, 1.419], [-2.007, 4.013, 2.838], [-2.007, 8.027, 2.838], [-10.033, 12.04, 2.838], [2.007, 4.013, 2.838], [-6.02, 8.027, 2.838], [-6.02, 12.04, 2.838], [4.013, 4.013, 4.257], [0.0, 4.013, 4.257], [-4.013, 12.04, 4.257], [-8.027, 12.04, 4.257], [0.0, 8.027, 4.257], [-4.013, 8.027, 4.257], [0.015, 2.019, 5.694], [0.021, 6.009, 5.683], [-8.033, 10.025, 5.672], [-8.028, 14.053, 5.669], [-3.998, 6.024, 5.674], [-4.006, 10.034, 5.678], [-6.025, 10.01, 7.081], [-10.046, 10.057, 7.088], [-1.989, 10.039, 7.092], [-1.988, 5.998, 7.095], [-1.989, 2.02, 7.125], [2.032, 2.026, 7.119], [-6.09, 12.035, 8.452], [-1.943, 8.016, 8.478], [-6.0, 8.02, 8.537], [-10.017, 12.054, 8.537], [2.09, 4.035, 8.554], [-2.024, 4.022, 8.571], [-4.097, 12.044, 9.824], [0.045, 4.037, 9.889], [-3.911, 8.003, 9.899], [-8.025, 12.045, 9.976], [-11.955, 12.069, 10.039], [-0.035, 8.035, 10.035], [-4.041, 10.049, 11.236], [-8.077, 9.969, 11.325], [0.129, 2.119, 11.408], [-0.014, 5.961, 11.399], [-7.946, 14.03, 11.45], [-4.034, 6.084, 11.459], [-6.017, 9.366, 12.52], [-6.149, 6.783, 12.658], [-1.942, 2.111, 12.752], [2.144, 2.403, 12.903], [-2.021, 5.702, 12.912], [-5.948, 13.838, 12.924], [-1.114, 8.057, 14.334], [-10.528, 12.143, 14.387], [2.648, 4.352, 14.361], [-2.325, 3.793, 14.492], [-5.995, 11.348, 14.513], [-2.865, 10.263, 14.983], [-4.568, 7.952, 15.188], [0.168, 4.856, 15.298], [-7.657, 8.553, 16.582], [-2.702, 5.824, 16.669], [2.849, 2.896, 16.697], [0.027, 7.218, 16.957], [-4.992, 10.003, 17.045], [-10.803, 12.577, 17.082], [-1.1, 2.357, 17.092], [-7.841, 11.785, 17.11], [-2.144, 9.139, 17.541], [-4.944, 7.68, 18.828], [0.294, 4.902, 18.745], [-6.349, 14.24, 18.694], [-1.895, 6.821, 19.336], [3.44, 4.204, 19.282], [-7.172, 9.723, 19.189], [-3.33, 4.325, 19.677], [1.943, 1.728, 19.654], [-4.63, 11.172, 19.572], [-2.569, 9.119, 21.036], [-1.116, 2.516, 20.956], [-7.886, 11.952, 20.934], [-4.037, 6.553, 21.43], [1.4, 4.052, 21.328], [-5.303, 13.471, 21.276], [-0.857, 6.05, 21.919], [-7.5, 15.386, 21.863], [-6.274, 8.59, 21.786]]}}, {"contact_face": "(110)", "contact_strains_percent": [-3.5, -3.9], "area_angstrom2": 80.5, "formula": "Ge85Pb36Pd26", "electron_barrier_eV": 0.65, "hole_barrier_eV": 0.0, "interface_energy_J_per_m2": 0.53, "k_mesh": [6, 2, 1], "largest_force_eV_per_angstrom": 0.069, "relaxation_settled": true, "thickest_mixed_layer_angstrom": 1.7, "contact_atoms": 62, "contact_atoms_over_3.6_angstrom_from_the_semiconductors": 38, "structure_from_the_learned_potential": {"lattice_angstrom": [[4.013, 4.013, 0.0], [-12.04, 8.027, 0.0], [-0.244, -0.018, 41.446]], "species": ["Pb", "Pb", "Pb", "Pb", "Pb", "Pb", "Pb", "Pb", "Pb", "Pd", "Pd", "Pd", "Pd", "Ge", "Pd", "Pd", "Ge", "Pd", "Ge", "Ge", "Ge", "Ge", "Ge", "Ge", "Ge", "Ge", "Ge", "Ge", "Ge", "Ge", "Ge", "Ge", "Ge", "Ge", "Ge", "Ge", "Ge", "Ge", "Ge", "Ge", "Ge", "Ge", "Ge", "Ge", "Ge", "Ge", "Ge", "Ge", "Ge", "Ge", "Ge", "Ge", "Ge", "Ge", "Ge", "Ge", "Ge", "Ge", "Ge", "Ge", "Ge", "Ge", "Ge", "Ge", "Ge", "Ge", "Ge", "Ge", "Ge", "Ge", "Ge", "Ge", "Ge", "Ge", "Ge", "Ge", "Ge", "Ge", "Ge", "Ge", "Ge", "Ge", "Ge", "Ge", "Ge", "Ge", "Ge", "Ge", "Ge", "Ge", "Ge", "Ge", "Ge", "Ge", "Ge", "Ge", "Pd", "Ge", "Ge", "Ge", "Ge", "Pd", "Pd", "Ge", "Pd", "Pd", "Pd", "Pb", "Pd", "Pb", "Pb", "Pb", "Pb", "Pb", "Pb", "Pb", "Pb", "Pb", "Pb", "Pb", "Pd", "Pd", "Pd", "Pd", "Pd", "Pd", "Pb", "Pb", "Pb", "Pb", "Pb", "Pb", "Pb", "Pb", "Pb", "Pb", "Pb", "Pb", "Pd", "Pd", "Pd", "Pd", "Pd", "Pd", "Pb", "Pb", "Pb"], "cartesian_positions_angstrom": [[-9.016, 8.899, -14.336], [-2.221, 2.135, -14.262], [0.884, 3.062, -14.209], [-4.494, 4.347, -14.294], [-5.851, 9.668, -14.256], [-3.525, 7.509, -14.156], [-6.801, 6.635, -12.302], [-1.095, 4.888, -12.139], [3.72, 4.345, -11.995], [-9.567, 7.399, -11.979], [-3.828, 5.83, -11.869], [-7.629, 9.498, -11.787], [-4.734, 8.607, -11.655], [-3.606, 3.324, -11.367], [-1.974, 7.96, -11.058], [1.083, 3.464, -10.905], [-9.722, 9.477, -10.531], [-1.745, 2.167, -10.324], [-6.045, 9.957, -9.987], [-5.266, 6.027, -9.719], [-2.729, 6.023, -9.577], [1.95, 4.304, -8.776], [-1.987, 3.855, -8.602], [-10.012, 7.994, -8.578], [-5.968, 8.037, -8.487], [-5.99, 4.045, -8.376], [3.951, 4.029, -7.252], [0.041, 4.043, -7.193], [-8.028, 8.015, -7.12], [-3.932, 3.915, -7.056], [-4.011, 8.102, -7.01], [0.009, 2.01, -5.752], [-8.028, 6.075, -5.625], [-8.035, 10.07, -5.732], [-0.001, 5.958, -5.646], [-4.002, 6.0, -5.686], [-6.02, 10.033, -4.257], [-2.007, 6.02, -4.257], [-6.02, 6.02, -4.257], [2.007, 2.007, -4.257], [-2.007, 2.007, -4.257], [-10.033, 8.027, -2.838], [-2.007, 8.027, -2.838], [-6.02, 8.027, -2.838], [2.007, 4.013, -2.838], [-2.007, 4.013, -2.838], [-4.013, 8.027, -1.419], [0.0, 4.013, -1.419], [-4.013, 4.013, -1.419], [-8.027, 8.027, -1.419], [4.013, 4.013, -1.419], [-8.027, 6.02, 0.0], [0.0, 6.02, 0.0], [-4.013, 6.02, 0.0], [-8.027, 10.033, 0.0], [0.0, 2.007, 0.0], [-2.007, 6.02, 1.419], [2.007, 2.007, 1.419], [-2.007, 2.007, 1.419], [-6.02, 6.02, 1.419], [-6.02, 10.033, 1.419], [-2.007, 8.027, 2.838], [2.007, 4.013, 2.838], [-2.007, 4.013, 2.838], [-6.02, 8.027, 2.838], [-10.033, 8.027, 2.838], [0.0, 4.013, 4.257], [-8.027, 8.027, 4.257], [4.013, 4.013, 4.257], [-4.013, 4.013, 4.257], [-4.013, 8.027, 4.257], [0.023, 6.015, 5.68], [-8.054, 10.039, 5.685], [0.005, 1.996, 5.699], [-4.012, 6.02, 5.665], [-8.048, 6.026, 5.684], [-1.998, 5.991, 7.069], [-6.02, 6.041, 7.08], [-6.056, 10.081, 7.107], [-1.999, 1.949, 7.137], [-10.04, 10.03, 7.153], [-6.012, 4.004, 8.457], [-1.947, 3.984, 8.503], [-6.072, 8.066, 8.497], [-10.069, 8.037, 8.607], [1.989, 3.973, 8.635], [-3.977, 3.946, 9.855], [-4.026, 8.123, 9.839], [-8.031, 8.015, 10.004], [-0.041, 3.874, 10.101], [3.988, 4.014, 10.088], [-4.026, 6.046, 11.088], [0.068, 5.992, 11.392], [-7.914, 5.999, 11.434], [-8.058, 9.99, 11.467], [-0.187, 1.886, 11.737], [-2.109, 3.521, 12.468], [-2.112, 6.184, 12.561], [-5.765, 5.951, 12.789], [-5.957, 10.021, 12.843], [2.029, 2.139, 13.038], [1.752, 4.818, 13.009], [-5.05, 7.988, 14.063], [-3.74, 2.963, 14.236], [-2.082, 7.98, 14.262], [-9.871, 7.974, 14.366], [-3.488, 5.399, 14.492], [-0.63, 4.266, 14.695], [-7.538, 9.506, 14.679], [3.511, 4.11, 15.022], [-7.342, 6.622, 15.167], [-3.808, 7.348, 16.695], [-4.757, 4.29, 17.051], [-6.02, 9.695, 17.04], [-9.222, 8.898, 17.074], [-2.481, 2.1, 17.198], [0.628, 3.008, 17.346], [3.74, 3.914, 18.664], [-6.959, 6.56, 18.552], [-1.626, 5.284, 18.579], [-0.952, 2.595, 19.746], [-7.623, 9.239, 19.544], [-2.296, 7.952, 19.674], [1.06, 4.607, 19.746], [-9.633, 7.256, 19.648], [-4.296, 5.94, 19.532], [-3.639, 3.281, 20.519], [1.751, 1.904, 20.568], [-4.97, 8.584, 20.461], [-1.351, 0.986, 22.196], [-8.058, 7.677, 22.13], [-2.725, 6.344, 22.115], [-0.536, 4.189, 22.189], [-7.207, 10.831, 22.136], [-5.864, 5.517, 22.119], [1.733, 1.908, 23.797], [-4.965, 8.598, 23.746], [-3.622, 3.262, 23.789], [1.062, 4.592, 24.668], [-9.627, 7.25, 24.678], [-4.289, 5.946, 24.696], [-0.938, 2.592, 24.66], [-7.626, 9.258, 24.654], [-2.295, 7.947, 24.564], [-1.607, 5.245, 25.703], [3.734, 3.935, 25.718], [-6.959, 6.578, 25.684]]}, "structure_relaxed_in_r2scan": {"lattice_angstrom": [[4.013, 4.013, 0.0], [-12.04, 8.027, 0.0], [-0.234, -0.05, 41.247]], "species": ["Pb", "Pb", "Pb", "Pb", "Pb", "Pb", "Pb", "Pb", "Pb", "Pd", "Pd", "Pd", "Pd", "Ge", "Pd", "Pd", "Ge", "Pd", "Ge", "Ge", "Ge", "Ge", "Ge", "Ge", "Ge", "Ge", "Ge", "Ge", "Ge", "Ge", "Ge", "Ge", "Ge", "Ge", "Ge", "Ge", "Ge", "Ge", "Ge", "Ge", "Ge", "Ge", "Ge", "Ge", "Ge", "Ge", "Ge", "Ge", "Ge", "Ge", "Ge", "Ge", "Ge", "Ge", "Ge", "Ge", "Ge", "Ge", "Ge", "Ge", "Ge", "Ge", "Ge", "Ge", "Ge", "Ge", "Ge", "Ge", "Ge", "Ge", "Ge", "Ge", "Ge", "Ge", "Ge", "Ge", "Ge", "Ge", "Ge", "Ge", "Ge", "Ge", "Ge", "Ge", "Ge", "Ge", "Ge", "Ge", "Ge", "Ge", "Ge", "Ge", "Ge", "Ge", "Ge", "Ge", "Pd", "Ge", "Ge", "Ge", "Ge", "Pd", "Pd", "Ge", "Pd", "Pd", "Pd", "Pb", "Pd", "Pb", "Pb", "Pb", "Pb", "Pb", "Pb", "Pb", "Pb", "Pb", "Pb", "Pb", "Pd", "Pd", "Pd", "Pd", "Pd", "Pd", "Pb", "Pb", "Pb", "Pb", "Pb", "Pb", "Pb", "Pb", "Pb", "Pb", "Pb", "Pb", "Pd", "Pd", "Pd", "Pd", "Pd", "Pd", "Pb", "Pb", "Pb"], "cartesian_positions_angstrom": [[-8.996, 8.944, -14.236], [-2.262, 2.179, -14.13], [0.883, 3.07, -14.13], [-4.471, 4.4, -14.196], [-5.859, 9.767, -14.2], [-3.541, 7.544, -14.09], [-6.749, 6.731, -12.202], [-1.132, 4.963, -12.246], [3.742, 4.394, -12.024], [-9.552, 7.498, -11.828], [-3.895, 5.861, -11.783], [-7.614, 9.579, -11.766], [-4.679, 8.754, -11.755], [-3.606, 3.406, -11.196], [-1.985, 7.927, -11.012], [0.994, 3.433, -10.972], [-9.629, 9.597, -10.389], [-1.747, 2.147, -10.326], [-6.044, 9.914, -9.951], [-5.316, 6.011, -9.611], [-2.794, 6.04, -9.51], [1.953, 4.239, -8.81], [-2.004, 3.865, -8.598], [-10.0, 7.974, -8.566], [-6.004, 8.035, -8.422], [-6.001, 4.037, -8.318], [3.935, 4.006, -7.257], [0.05, 4.012, -7.206], [-8.051, 8.008, -7.071], [-3.928, 3.899, -7.032], [-4.033, 8.072, -6.982], [0.004, 1.992, -5.75], [-8.03, 6.055, -5.611], [-8.034, 10.068, -5.717], [-0.001, 5.932, -5.645], [-4.004, 5.979, -5.675], [-6.02, 10.033, -4.257], [-2.007, 6.02, -4.257], [-6.02, 6.02, -4.257], [2.007, 2.007, -4.257], [-2.007, 2.007, -4.257], [-10.033, 8.027, -2.838], [-2.007, 8.027, -2.838], [-6.02, 8.027, -2.838], [2.007, 4.013, -2.838], [-2.007, 4.013, -2.838], [-4.013, 8.027, -1.419], [0.0, 4.013, -1.419], [-4.013, 4.013, -1.419], [-8.027, 8.027, -1.419], [4.013, 4.013, -1.419], [-8.027, 6.02, 0.0], [0.0, 6.02, 0.0], [-4.013, 6.02, 0.0], [-8.027, 10.033, 0.0], [0.0, 2.007, 0.0], [-2.007, 6.02, 1.419], [2.007, 2.007, 1.419], [-2.007, 2.007, 1.419], [-6.02, 6.02, 1.419], [-6.02, 10.033, 1.419], [-2.007, 8.027, 2.838], [2.007, 4.013, 2.838], [-2.007, 4.013, 2.838], [-6.02, 8.027, 2.838], [-10.033, 8.027, 2.838], [0.0, 4.013, 4.257], [-8.027, 8.027, 4.257], [4.013, 4.013, 4.257], [-4.013, 4.013, 4.257], [-4.013, 8.027, 4.257], [0.025, 6.022, 5.684], [-8.035, 10.037, 5.677], [0.01, 2.003, 5.686], [-4.0, 6.016, 5.666], [-8.035, 6.028, 5.684], [-1.994, 5.994, 7.086], [-6.006, 6.036, 7.076], [-6.042, 10.076, 7.106], [-1.982, 1.996, 7.127], [-10.026, 10.04, 7.123], [-6.012, 4.008, 8.457], [-1.933, 4.009, 8.546], [-6.032, 8.052, 8.487], [-10.06, 8.054, 8.577], [2.019, 4.006, 8.568], [-4.002, 3.945, 9.86], [-4.002, 8.108, 9.865], [-8.012, 8.039, 9.946], [0.055, 3.974, 10.073], [3.986, 4.107, 10.057], [-4.001, 6.025, 11.128], [0.154, 6.063, 11.47], [-7.981, 6.03, 11.402], [-8.01, 10.042, 11.37], [-0.101, 2.052, 11.703], [-2.098, 3.277, 12.89], [-2.082, 5.905, 12.658], [-5.851, 5.962, 12.724], [-6.009, 10.013, 12.829], [2.153, 1.914, 12.993], [2.002, 4.494, 12.667], [-5.2, 7.99, 14.028], [-4.058, 3.016, 14.319], [-2.334, 7.934, 14.153], [-9.836, 7.89, 14.4], [-3.852, 5.463, 14.401], [-0.062, 4.139, 14.527], [-7.568, 9.509, 14.766], [3.528, 4.157, 15.001], [-7.308, 6.555, 15.257], [-3.918, 7.339, 16.648], [-4.833, 4.297, 17.155], [-6.047, 9.696, 17.099], [-9.246, 8.895, 17.074], [-2.514, 2.121, 17.132], [0.628, 3.022, 17.365], [3.715, 3.924, 18.558], [-6.953, 6.564, 18.545], [-1.653, 5.309, 18.466], [-0.955, 2.563, 19.723], [-7.646, 9.246, 19.524], [-2.29, 7.987, 19.738], [1.022, 4.616, 19.725], [-9.656, 7.269, 19.684], [-4.268, 5.98, 19.576], [-3.619, 3.301, 20.449], [1.761, 1.922, 20.553], [-4.981, 8.608, 20.482], [-1.356, 0.978, 22.152], [-8.023, 7.683, 22.091], [-2.705, 6.347, 22.084], [-0.557, 4.193, 22.114], [-7.204, 10.876, 22.095], [-5.892, 5.529, 22.128], [1.724, 1.922, 23.767], [-4.956, 8.632, 23.69], [-3.642, 3.262, 23.717], [1.042, 4.629, 24.604], [-9.604, 7.255, 24.611], [-4.309, 5.953, 24.544], [-0.945, 2.612, 24.559], [-7.628, 9.277, 24.51], [-2.312, 7.951, 24.627], [-1.611, 5.215, 25.708], [3.72, 3.96, 25.739], [-6.925, 6.624, 25.737]]}}, {"contact_face": "(101)", "contact_strains_percent": [6.2, -3.8], "area_angstrom2": 96.6, "formula": "Ge115Pb35Pd20", "electron_barrier_eV": 0.63, "hole_barrier_eV": 0.03, "interface_energy_J_per_m2": 0.6, "k_mesh": [4, 4, 1], "largest_force_eV_per_angstrom": 0.065, "relaxation_settled": true, "thickest_mixed_layer_angstrom": 0.7, "contact_atoms": 55, "contact_atoms_over_3.6_angstrom_from_the_semiconductors": 34, "structure_from_the_learned_potential": {"lattice_angstrom": [[4.013, 8.027, 0.0], [-8.027, 8.027, 0.0], [1.786, -4.807, 41.07]], "species": ["Pb", "Pb", "Pb", "Pd", "Pd", "Pd", "Pb", "Pb", "Pb", "Pb", "Pb", "Pb", "Pd", "Pd", "Pb", "Pb", "Pd", "Pb", "Pd", "Ge", "Ge", "Ge", "Ge", "Ge", "Ge", "Ge", "Ge", "Ge", "Ge", "Ge", "Ge", "Ge", "Ge", "Ge", "Ge", "Ge", "Ge", "Ge", "Ge", "Ge", "Ge", "Ge", "Ge", "Ge", "Ge", "Ge", "Ge", "Ge", "Ge", "Ge", "Ge", "Ge", "Ge", "Ge", "Ge", "Ge", "Ge", "Ge", "Ge", "Ge", "Ge", "Ge", "Ge", "Ge", "Ge", "Ge", "Ge", "Ge", "Ge", "Ge", "Ge", "Ge", "Ge", "Ge", "Ge", "Ge", "Ge", "Ge", "Ge", "Ge", "Ge", "Ge", "Ge", "Ge", "Ge", "Ge", "Ge", "Ge", "Ge", "Ge", "Ge", "Ge", "Ge", "Ge", "Ge", "Ge", "Ge", "Ge", "Ge", "Ge", "Ge", "Ge", "Ge", "Ge", "Ge", "Ge", "Ge", "Ge", "Ge", "Ge", "Ge", "Ge", "Ge", "Ge", "Ge", "Ge", "Ge", "Ge", "Ge", "Ge", "Ge", "Ge", "Ge", "Ge", "Ge", "Ge", "Ge", "Ge", "Ge", "Ge", "Ge", "Ge", "Ge", "Pd", "Pd", "Pb", "Pd", "Pb", "Pb", "Ge", "Pd", "Pb", "Pb", "Pd", "Pb", "Pb", "Pb", "Pd", "Pd", "Pb", "Pb", "Pb", "Pb", "Pb", "Pb", "Pd", "Pd", "Pd", "Pb", "Pb", "Pb", "Pb", "Pb", "Pb", "Pd", "Pd", "Pd", "Pb", "Pb", "Pb"], "cartesian_positions_angstrom": [[2.26, 9.363, -17.755], [-2.989, 6.854, -17.735], [-4.259, 12.228, -17.521], [0.002, 7.408, -17.284], [-6.544, 10.215, -17.253], [-1.093, 12.886, -17.155], [-6.732, 7.292, -16.85], [-0.054, 4.605, -16.882], [-1.361, 10.002, -16.706], [-4.357, 9.642, -15.406], [2.264, 6.486, -15.36], [-2.856, 3.934, -15.439], [-4.362, 6.864, -15.133], [1.062, 8.996, -15.156], [-0.061, 1.469, -14.866], [-1.501, 7.063, -14.772], [1.844, 3.754, -14.693], [-2.099, 12.694, -14.484], [-1.915, 2.671, -13.081], [-4.432, 12.014, -12.954], [0.322, 8.209, -12.916], [0.165, 4.043, -12.9], [-4.748, 7.865, -12.831], [-0.008, 12.067, -12.719], [-7.28, 7.998, -12.64], [-4.102, 9.975, -11.533], [0.116, 6.124, -11.517], [-4.006, 13.987, -11.433], [0.091, 2.019, -11.346], [-0.046, 10.038, -11.341], [-4.024, 6.037, -11.331], [-1.928, 6.088, -10.044], [-2.113, 10.005, -10.009], [2.038, 6.075, -9.969], [2.028, 10.042, -9.974], [-2.025, 13.964, -9.924], [-5.957, 10.074, -9.894], [-1.973, 4.06, -8.596], [-2.011, 8.031, -8.543], [-6.03, 8.002, -8.538], [2.019, 8.058, -8.517], [2.037, 4.071, -8.513], [-2.027, 11.977, -8.512], [-3.988, 4.007, -7.144], [0.005, 4.038, -7.121], [-4.021, 8.001, -7.114], [-0.001, 8.043, -7.111], [4.02, 8.036, -7.094], [-4.008, 12.043, -7.07], [0.002, 2.026, -5.686], [-0.002, 6.034, -5.684], [0.008, 10.044, -5.687], [-4.014, 6.001, -5.688], [-4.018, 10.015, -5.68], [-4.009, 14.058, -5.667], [-6.02, 6.02, -4.257], [-6.02, 10.033, -4.257], [2.007, 6.02, -4.257], [-2.007, 2.007, -4.257], [-2.007, 6.02, -4.257], [-2.007, 10.033, -4.257], [-6.02, 8.027, -2.838], [-6.02, 12.04, -2.838], [2.007, 8.027, -2.838], [-2.007, 4.013, -2.838], [-2.007, 8.027, -2.838], [-2.007, 12.04, -2.838], [-4.013, 4.013, -1.419], [-4.013, 8.027, -1.419], [-4.013, 12.04, -1.419], [-8.027, 8.027, -1.419], [0.0, 4.013, -1.419], [0.0, 8.027, -1.419], [-4.013, 6.02, 0.0], [-4.013, 10.033, 0.0], [-4.013, 14.047, 0.0], [0.0, 2.007, 0.0], [0.0, 6.02, 0.0], [0.0, 10.033, 0.0], [-2.007, 2.007, 1.419], [-2.007, 6.02, 1.419], [-2.007, 10.033, 1.419], [-6.02, 6.02, 1.419], [-6.02, 10.033, 1.419], [2.007, 6.02, 1.419], [-2.007, 4.013, 2.838], [-2.007, 8.027, 2.838], [-2.007, 12.04, 2.838], [-6.02, 8.027, 2.838], [-6.02, 12.04, 2.838], [2.007, 8.027, 2.838], [-8.027, 8.027, 4.257], [0.0, 4.013, 4.257], [0.0, 8.027, 4.257], [-4.013, 4.013, 4.257], [-4.013, 8.027, 4.257], [-4.013, 12.04, 4.257], [-0.013, 1.997, 5.679], [-0.012, 6.033, 5.681], [0.005, 10.021, 5.684], [-4.016, 6.024, 5.674], [-4.014, 10.036, 5.685], [-4.015, 14.046, 5.694], [-6.036, 10.013, 7.095], [-2.0, 10.017, 7.107], [-6.006, 6.013, 7.113], [1.987, 6.036, 7.108], [-2.022, 6.039, 7.107], [2.004, 10.02, 7.123], [1.917, 4.004, 8.486], [-1.952, 12.022, 8.522], [-2.017, 4.028, 8.512], [-6.0, 8.018, 8.552], [-2.056, 8.028, 8.57], [2.025, 8.022, 8.582], [-4.049, 11.997, 9.771], [-0.032, 8.04, 9.964], [-0.069, 3.995, 9.983], [-7.971, 8.023, 10.013], [-3.957, 4.025, 10.01], [-4.048, 8.021, 10.071], [-3.961, 13.91, 11.256], [-4.085, 10.139, 11.353], [-0.06, 6.032, 11.389], [0.034, 10.027, 11.421], [-0.022, 2.004, 11.482], [-3.946, 6.007, 11.542], [-2.046, 10.586, 12.659], [2.051, 5.841, 12.649], [-2.176, 13.145, 12.864], [-6.029, 10.502, 12.862], [1.987, 9.494, 12.914], [-1.924, 6.044, 13.042], [-4.356, 6.299, 14.044], [2.858, 7.533, 14.275], [-1.111, 3.715, 14.565], [1.891, 4.252, 14.572], [-2.03, 8.528, 14.557], [-6.262, 8.312, 14.552], [-3.914, 13.444, 14.718], [0.951, 9.462, 15.212], [-0.568, 11.809, 15.43], [0.567, 6.647, 15.62], [-4.176, 8.089, 16.397], [-3.661, 10.905, 16.558], [-2.364, 5.944, 16.95], [3.343, 8.699, 16.814], [-4.942, 13.724, 16.968], [-2.209, 3.167, 17.304], [0.86, 3.665, 17.436], [-6.07, 6.21, 17.367], [-0.453, 9.182, 17.672], [1.05, 6.678, 19.024], [-0.407, 12.078, 19.101], [-5.645, 9.184, 18.818], [-2.672, 10.032, 19.283], [-4.049, 15.354, 19.31], [-1.099, 4.759, 19.423], [-2.66, 7.208, 19.931], [-4.127, 12.462, 19.63], [-1.416, 1.89, 19.822], [-0.285, 9.232, 21.246], [-5.71, 6.496, 21.143], [1.077, 3.862, 21.192], [-1.814, 11.666, 21.672], [-7.13, 8.996, 21.535], [-0.331, 6.384, 21.736], [-4.098, 9.654, 21.887], [2.659, 7.042, 21.946], [-2.685, 4.476, 21.983]]}, "structure_relaxed_in_r2scan": {"lattice_angstrom": [[4.013, 8.027, 0.0], [-8.027, 8.027, 0.0], [1.789, -4.797, 41.088]], "species": ["Pb", "Pb", "Pb", "Pd", "Pd", "Pd", "Pb", "Pb", "Pb", "Pb", "Pb", "Pb", "Pd", "Pd", "Pb", "Pb", "Pd", "Pb", "Pd", "Ge", "Ge", "Ge", "Ge", "Ge", "Ge", "Ge", "Ge", "Ge", "Ge", "Ge", "Ge", "Ge", "Ge", "Ge", "Ge", "Ge", "Ge", "Ge", "Ge", "Ge", "Ge", "Ge", "Ge", "Ge", "Ge", "Ge", "Ge", "Ge", "Ge", "Ge", "Ge", "Ge", "Ge", "Ge", "Ge", "Ge", "Ge", "Ge", "Ge", "Ge", "Ge", "Ge", "Ge", "Ge", "Ge", "Ge", "Ge", "Ge", "Ge", "Ge", "Ge", "Ge", "Ge", "Ge", "Ge", "Ge", "Ge", "Ge", "Ge", "Ge", "Ge", "Ge", "Ge", "Ge", "Ge", "Ge", "Ge", "Ge", "Ge", "Ge", "Ge", "Ge", "Ge", "Ge", "Ge", "Ge", "Ge", "Ge", "Ge", "Ge", "Ge", "Ge", "Ge", "Ge", "Ge", "Ge", "Ge", "Ge", "Ge", "Ge", "Ge", "Ge", "Ge", "Ge", "Ge", "Ge", "Ge", "Ge", "Ge", "Ge", "Ge", "Ge", "Ge", "Ge", "Ge", "Ge", "Ge", "Ge", "Ge", "Ge", "Ge", "Ge", "Ge", "Pd", "Pd", "Pb", "Pd", "Pb", "Pb", "Ge", "Pd", "Pb", "Pb", "Pd", "Pb", "Pb", "Pb", "Pd", "Pd", "Pb", "Pb", "Pb", "Pb", "Pb", "Pb", "Pd", "Pd", "Pd", "Pb", "Pb", "Pb", "Pb", "Pb", "Pb", "Pd", "Pd", "Pd", "Pb", "Pb", "Pb"], "cartesian_positions_angstrom": [[2.288, 9.333, -17.73], [-2.989, 6.83, -17.707], [-4.212, 12.221, -17.553], [-0.03, 7.4, -17.233], [-6.491, 10.21, -17.243], [-1.038, 12.853, -17.109], [-6.737, 7.301, -16.86], [-0.02, 4.585, -16.863], [-1.362, 9.986, -16.693], [-4.35, 9.708, -15.388], [2.286, 6.468, -15.389], [-2.824, 3.921, -15.418], [-4.382, 6.915, -15.123], [1.145, 8.973, -15.12], [-0.025, 1.496, -14.832], [-1.564, 7.066, -14.729], [1.816, 3.778, -14.592], [-2.061, 12.736, -14.452], [-1.89, 2.73, -13.07], [-4.391, 11.999, -12.935], [0.282, 8.218, -12.91], [0.158, 4.092, -12.838], [-4.761, 7.859, -12.808], [0.006, 12.053, -12.665], [-7.286, 7.998, -12.623], [-4.093, 9.958, -11.528], [0.098, 6.147, -11.471], [-4.0, 13.98, -11.422], [0.01, 1.991, -11.334], [-0.072, 10.035, -11.298], [-4.016, 6.038, -11.311], [-1.936, 6.081, -10.012], [-2.132, 9.989, -9.964], [2.041, 6.072, -9.957], [1.994, 10.023, -9.916], [-2.023, 13.968, -9.916], [-5.984, 10.081, -9.923], [-1.979, 4.053, -8.574], [-2.018, 8.018, -8.516], [-6.046, 8.013, -8.552], [2.01, 8.038, -8.486], [2.032, 4.062, -8.52], [-2.031, 11.982, -8.507], [-3.996, 4.008, -7.133], [0.006, 4.029, -7.116], [-4.036, 8.006, -7.115], [-0.009, 8.035, -7.094], [4.02, 8.031, -7.088], [-4.014, 12.04, -7.073], [0.002, 2.02, -5.683], [-0.004, 6.026, -5.679], [0.008, 10.042, -5.682], [-4.019, 6.007, -5.686], [-4.019, 10.017, -5.682], [-4.008, 14.053, -5.667], [-6.02, 6.02, -4.257], [-6.02, 10.033, -4.257], [2.007, 6.02, -4.257], [-2.007, 2.007, -4.257], [-2.007, 6.02, -4.257], [-2.007, 10.033, -4.257], [-6.02, 8.027, -2.838], [-6.02, 12.04, -2.838], [2.007, 8.027, -2.838], [-2.007, 4.013, -2.838], [-2.007, 8.027, -2.838], [-2.007, 12.04, -2.838], [-4.013, 4.013, -1.419], [-4.013, 8.027, -1.419], [-4.013, 12.04, -1.419], [-8.027, 8.027, -1.419], [0.0, 4.013, -1.419], [0.0, 8.027, -1.419], [-4.013, 6.02, 0.0], [-4.013, 10.033, 0.0], [-4.013, 14.047, 0.0], [0.0, 2.007, 0.0], [0.0, 6.02, 0.0], [0.0, 10.033, 0.0], [-2.007, 2.007, 1.419], [-2.007, 6.02, 1.419], [-2.007, 10.033, 1.419], [-6.02, 6.02, 1.419], [-6.02, 10.033, 1.419], [2.007, 6.02, 1.419], [-2.007, 4.013, 2.838], [-2.007, 8.027, 2.838], [-2.007, 12.04, 2.838], [-6.02, 8.027, 2.838], [-6.02, 12.04, 2.838], [2.007, 8.027, 2.838], [-8.027, 8.027, 4.257], [0.0, 4.013, 4.257], [0.0, 8.027, 4.257], [-4.013, 4.013, 4.257], [-4.013, 8.027, 4.257], [-4.013, 12.04, 4.257], [-0.015, 1.998, 5.677], [-0.012, 6.034, 5.676], [0.007, 10.019, 5.68], [-4.019, 6.022, 5.671], [-4.015, 10.036, 5.681], [-4.018, 14.044, 5.69], [-6.037, 10.018, 7.086], [-1.999, 10.016, 7.092], [-6.01, 6.007, 7.104], [1.985, 6.036, 7.1], [-2.021, 6.037, 7.094], [2.003, 10.021, 7.122], [1.919, 4.008, 8.475], [-1.963, 12.013, 8.508], [-2.017, 4.035, 8.504], [-6.004, 8.016, 8.524], [-2.054, 8.025, 8.544], [2.018, 8.016, 8.575], [-4.055, 11.986, 9.756], [-0.042, 8.037, 9.937], [-0.063, 3.994, 9.971], [-7.968, 8.019, 9.984], [-3.968, 4.004, 9.987], [-4.053, 8.017, 10.027], [-3.971, 13.904, 11.22], [-4.1, 10.118, 11.327], [-0.068, 6.038, 11.367], [0.023, 10.014, 11.398], [-0.011, 2.002, 11.453], [-3.911, 6.002, 11.474], [-2.061, 10.566, 12.608], [2.05, 5.916, 12.604], [-2.218, 13.094, 12.837], [-6.028, 10.462, 12.853], [1.991, 9.52, 12.859], [-1.916, 6.097, 13.021], [-4.35, 6.234, 13.933], [2.914, 7.608, 14.211], [-1.14, 3.763, 14.574], [1.798, 4.276, 14.453], [-2.0, 8.59, 14.573], [-6.256, 8.234, 14.5], [-3.989, 13.402, 14.648], [1.008, 9.505, 15.178], [-0.554, 11.834, 15.486], [0.647, 6.677, 15.635], [-4.185, 8.039, 16.318], [-3.578, 10.849, 16.652], [-2.312, 5.995, 16.924], [3.343, 8.698, 16.812], [-4.894, 13.62, 16.935], [-2.267, 3.233, 17.344], [0.847, 3.671, 17.384], [-6.107, 6.27, 17.407], [-0.428, 9.205, 17.666], [1.098, 6.668, 19.014], [-0.421, 12.139, 19.118], [-5.582, 9.2, 18.848], [-2.6, 10.085, 19.343], [-4.07, 15.366, 19.313], [-1.041, 4.763, 19.426], [-2.619, 7.215, 19.936], [-4.166, 12.456, 19.63], [-1.43, 1.898, 19.782], [-0.265, 9.248, 21.276], [-5.701, 6.52, 21.153], [1.064, 3.843, 21.245], [-1.793, 11.698, 21.681], [-7.192, 8.964, 21.575], [-0.308, 6.376, 21.776], [-4.127, 9.658, 21.884], [2.643, 7.027, 21.954], [-2.667, 4.485, 21.982]]}}], "notes_on_the_results": {"notes": ["at hole barriers under 0.02 eV the Fermi level is inside r²SCAN's own valence band, whose holes may hold the barrier up", "in 1 of its 3 cells the two crystals have mixed, so the interface isn't abrupt: the barrier there is that of the mixed layer found, and not of the contact's own crystal and face, and the interface energy includes the heat of that reaction, as far as this thin cell and short search let it go", "the search could add or remove atoms at the chemical potentials given, as if from a reservoir, and the interface energy includes what that gained; had the two crystals been their only source, with pure elements left over, the same cells would give 0.69 J/m², or less if those elements reacted in turn"]}, "run_times": ["structure search with the learned potential PET-MAD, 3 runs (147 to 170 atoms): 425 to 745 s each on 16 vCPUs (AMD EPYC, Intel Xeon).", "r²SCAN relaxation in our DFT code, 2 runs (147 to 160 atoms): 310 to 331 s each on 16 vCPUs (AMD EPYC).", "r²SCAN single point in our DFT code (160 atoms): 280 s on 60 vCPUs (AMD EPYC).", "r²SCAN single point in our DFT code, 2 runs (147 to 170 atoms): 161 to 274 s each on 60 vCPUs (AMD EPYC).", "r²SCAN relaxation in our DFT code (170 atoms): 151 s on 60 vCPUs (AMD EPYC)."]}